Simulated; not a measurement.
{"formula": "Ca4RuN4", "space_group": "P-1", "property": "infrared spectrum", "method": {"name": "r²SCAN, from the harmonic vibrations at Γ and the Born charges", "program": "dft", "known_error": "In our tests of r²SCAN on 200 measured infrared and Raman lines of 41 crystals, half of the frequencies were within 1.6% and nine in ten within 7%, soft ones worst, but no intensity was compared with a measurement."}, "notes": ["By symmetry, the optical modes are 27Ag, seen in Raman spectra alone; and 24Au, seen in infrared spectra alone.", "Only a few kinds of bond are examined in naming a mode's motion, so it may also stretch others.", "The lines are at their harmonic, transverse frequencies. Stability away from Γ wasn't calculated. Intensities are areas, averaged over directions and for a mole of the formula as it's written. A relative one has the largest as 100, and is null where symmetry forbids the line. Only the main shares of the kinetic energy are given."], "caution": "Some of these results are doubtful; see the notes after them.", "structure": {"cell": {"a": 6.022, "b": 6.035, "c": 8.573, "alpha": 87.48, "beta": 70.16, "gamma": 69.34}, "sites": [["Ca", "2i", 0.0612, 0.2338, 0.4317], ["Ca", "2i", 0.1908, 0.2265, 0.0192], ["Ca", "2i", 0.2689, 0.7166, 0.1533], ["Ca", "2i", 0.4289, 0.2926, 0.6209], ["Ru", "2i", 0.382, 0.8003, 0.7564], ["N", "2i", 0.1708, -0.0002, 0.6614], ["N", "2i", 0.2695, 0.554, 0.8907], ["N", "2i", 0.3008, 0.4828, 0.3829], ["N", "2i", 0.4206, 0.0232, 0.2018]], "relaxed_in": "r²SCAN", "starting_structure": "a calculated one from the Materials Project"}, "values": {"infrared_active_lines": 24, "strongest_line_cm-1": null}, "ground_state": {"method": "r²SCAN", "program": "dft", "energy_above_hull_meV_per_atom": 95, "magnetic_order": "none"}, "notes_on_the_results": {"notes": ["In r²SCAN the gap is only 0.09 eV, under our limit of 0.1 eV, below which the response to a field may not be converged. So the spectrum's numbers are only as calculated, and none but the number of lines counts as a value.", "The second strongest line, at 560 cm⁻¹, is 97% as strong as the strongest, so a small error could make them change places.", "The Born charges, as means over directions and each element's atoms, are 2.42 for Ca, −0.59 for Ru and −2.27 for N. A line's dipole needn't follow from the mean Born charges, since their principal values run from 1.42 to 3.02 for Ca, from −2.86 to 2.36 for Ru and from −5.11 to −0.40 for N.", "The remaining notes are on the crystal's structure and ground state.", "In r²SCAN, a gap as narrow as this crystal's is often half the real one, or less."]}, "run_times": {"this_property": ["r²SCAN DFPT Γ-point phonons, permittivity and Born charges with their ground state (18 atoms, 144 k-points, further k-points of its own for the field's response): 4.6 min on 16 vCPUs (Intel Xeon)."]}}